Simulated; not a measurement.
{"formula": "Sr3Pt4Al4", "space_group": "Cmcm", "property": "optical response and colour of a metal", "method": {"name": "r²SCAN", "program": "dft", "known_error": "In our tests on 21 metals, its reflectance near 633 nm missed the measured one by 4 percentage points in the median, but by 19 to 28 in copper, TiN and AuAl₂, and in an earlier test by 38 in VN."}, "notes": ["The spectrum is that of independent particles, without local fields or spin–orbit coupling. The free electrons' damping isn't calculated, but taken as 0.1 eV. The transitions between bands are smeared by 0.1 eV, and their lifetimes, which would smooth peaks and dips, are left out.", "A reflectance is a flat surface's at normal incidence, and the colour is that of its mirror reflection in daylight. They and ε are means over polarisations. The film is free-standing and has that mean ε, and the sunlight is AM1.5G. The sphere is far smaller than the wavelength, and a value for a range is a mean over photon energy. The dip is the lowest clear local minimum from 390 to 750 nm, and its place is only rough.", "The lowest plasmon is taken as the first energy at which ε₁ rises through zero with an ε₂ under 2, or under 5 if that zero is sharp. The strongest peak of energy loss can lie far higher. Over 8 eV ε₁ often grazes zero, so the plasmon can be many eV wide, and another zero could have counted. Its energy hasn't been tested against measurement."], "structure": {"cell": {"a": 10.889, "b": 7.947, "c": 11.34}, "sites": [["Sr", "4c", 0, 0.0546, 0.25], ["Sr", "8e", 0.2198, 0, 0], ["Pt", "8f", 0, 0.2681, 0.5693], ["Pt", "8g", 0.1832, 0.3712, 0.25], ["Al", "8f", 0, 0.4222, 0.1197], ["Al", "8g", 0.1365, 0.6804, 0.25]], "relaxed_in": "r²SCAN", "starting_structure": "a guess, made by putting other elements into another crystal's structure, and relaxing or resizing it with learned potentials"}, "values": {"unscreened_plasma_energy_of_free_electrons_eV": 2.97, "least_unscreened_plasma_energy_over_polarisations_eV": 2.65, "polarisation_of_plasmon_and_onset": "along c", "lowest_plasmon_eV": 11.52, "interband_onset_eV": null, "reflectance_percent": {"450 nm": 48, "550 nm": 63, "633 nm": 60, "650 nm": 61}, "permittivity_at_633_nm": {"ε1": -6.4, "ε2": 16}, "dip_in_reflectance": {"wavelength_nm": 410, "reflectance_percent": 43}, "interband_ε2": {"0.5 eV": 92, "0.75 eV": 63, "1 eV": 36, "1.25 eV": 24, "1.5 eV": 20, "2 eV": 16, "3 eV": 7.7, "5 eV": 4.8}, "plasmonic_quality_−ε1/ε2_at_633_nm": 0.4, "colour_CIELAB": {"L*": 83, "a*": -6, "b*": 11, "C*": 13}, "sunlight_absorbed_by_an_opaque_piece_percent": 36, "daylight_through_a_10_nm_film_percent": 31, "width_of_hyperbolic_range_eV": 0.0, "absorption_of_a_small_sphere_in_water_um2_per_um3": {"400 to 700 nm": 26, "700 to 1350 nm": 5.6}, "mean_interband_ε2_from_800_to_2500_nm": 43}, "ground_state": {"method": "r²SCAN", "program": "dft", "energy_above_hull_meV_per_atom": 21, "magnetic_order": "none"}, "notes_on_the_results": {"notes": ["The free electrons' plasma energy is 2.97 eV (3.1 along a, 2.6 along b and 3.1 along c). The plasmon is given for light polarised along c, where the crystal conducts best. That polarisation's ε₁ first rises through zero at 6.61 eV, but with an ε₂ of 2.9 that is too damped to count as a plasmon. With such a loss a zero counts only if its width is under a fifth of its energy, and this one's width is 4.78 eV. The lowest zero that is sharp, or has little loss, is the plasmon at 11.52 eV.", "For light polarised along c, the ε₂ of the transitions between bands is already over 1 at 0.3 eV, the lowest energy that is looked at, so no onset is given. A clear window, in which it stays under 1 just above the plasmon, is looked for only where the plasmon lies under 5 eV.", "At 633 nm, depending on the polarisation, it reflects 64% along a, 63% along b and 55% along c, a contrast of 9 points.", "The absorption of a small sphere of it in water has no strong, clear peak between 0.5 and 5 eV, but rises to 84 μm² per μm³ by 5 eV. The sphere's plasmon needs ε₁ near −3.5 and a small ε₂.", "From 6.41 eV to 7.06 eV, ε₁ is negative for one polarisation and positive for another, and that is the widest of several such stretches. But to count as hyperbolic it has to be larger in size than ε₂ in both, and no such range is 0.05 eV wide. Within that stretch it comes nearest at 6.52 eV, where ε is 0.11 + 3.0i along a, −0.07 + 3.2i along b and −0.08 + 3.0i along c."]}, "run_times": {"this_property": ["r²SCAN single point with independent-particle optics (22 atoms, 144 k-points, 72-point k-mesh for the optics, 324 bands, k·p interpolation between the k-points): 2.0 min on 16 vCPUs (Intel Xeon)."]}}